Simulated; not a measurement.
{"formula": "BaIn2Ga2", "space_group": "I4/mmm", "property": "Bader charges", "method": {"name": "r²SCAN, with Bader's analysis of the density", "program": "our DFT code", "known_error": "In our tests on over 100 crystals, our DFT code's and VASP's mean charges of an element differed by 0.01 e in the median, and by about 0.3 e at most, in perchlorates, where our DFT code's match a calculation with all the electrons."}, "notes": ["A Bader charge is not an oxidation state: in a salt it's usually smaller, and in an alloy it also counts how the atoms share the space.", "Our own script averages the atoms' charges, and gives any maximum of the density on a bond between two like atoms of a non-metal or metalloid to those atoms.", "Electrons between the atoms, as in an electride, count as an atom's unless the density has a maximum there."], "caution": "The crystal's structure or ground state is in some doubt; see the notes after the results.", "structure": {"cell": {"a": 4.86, "c": 11.314}, "sites": [["Ba", "2a", 0, 0, 0], ["In", "4e", 0, 0, 0.3728], ["Ga", "4d", 0, 0.5, 0.25]], "relaxed_in": "r²SCAN", "starting_structure": "a calculated one from the Alexandria database"}, "values": {"mean_charges_e": {"Ba": 1.26, "In": -0.29, "Ga": -0.35}, "mean_basin_volumes_Å3": {"Ba": 28.8, "In": 28.1, "Ga": 24.3}}, "ground_state": {"method": "r²SCAN", "program": "our DFT code", "energy_above_hull_meV_per_atom": 42, "magnetic_order": "none"}, "notes_on_the_results": {"notes": ["The remaining notes are on the crystal's structure and ground state.", "Another structure of this formula, one built by analogy with a form of BaGa₂Al₂, in space group I4/mmm too but with its atoms arranged differently, lies 41 meV per atom below the crystal."]}, "run_times": {"this_property": ["Our DFT code, r²SCAN single point with Bader charges (5 atoms, 600 k-points): 26 s on 4 vCPUs (Intel Xeon)."]}}